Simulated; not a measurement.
{"formula": "YMoC2", "space_group": "Pnma", "property": "pair of antisites", "of": {"defect": "Mo and Y on each other's sites", "charge": 0}, "method": {"name": "r²SCAN supercell, relaxed in a fixed cell", "program": "dft", "known_error": "It wasn't checked against measurement; in our tests larger cells changed it by up to 0.52 eV, and may change it by more where the two atoms aren't neighbours or leave their sites."}, "notes": ["Two nearby atoms of unlike elements, from among Mo and Y, were exchanged in a supercell of 96 atoms that repeats every 11.4 Å, and all atoms were relaxed in the fixed cell."], "structure": {"cell": {"a": 5.704, "b": 3.394, "c": 10.758}, "sites": [["Y", "4c", 0.0873, 0.25, 0.1378], ["Mo", "4c", 0.4011, 0.25, 0.8897], ["C", "4c", 0.1573, 0.25, 0.7526], ["C", "4c", 0.221, 0.25, 0.4821]], "relaxed_in": "r²SCAN", "starting_structure": "a calculated one from the Materials Project"}, "values": {"energy_to_exchange_two_nearby_atoms_eV": 3.45}, "ground_state": {"method": "r²SCAN", "program": "dft", "energy_above_hull_meV_per_atom": 29, "magnetic_order": "none"}, "notes_on_the_results": {"notes": ["The cheapest pair is Mo–Y (3.39 Å), whose exchange takes 3.45 eV.", "The mean distance to the atoms that were nearest to each site goes from 2.08 to 2.33 Å with Y on Mo's site (4 C) and from 2.54 to 2.51 Å with Mo on Y's site (7 C, which end at 1.99 to 3.26 Å). Those atoms are each site's nearest before the swap, and needn't be so afterwards. The distances that shorten by 0.4 Å or more, to under 3.6 Å, are 2 C–Mo from 2.49 to 2.01 Å and 1 Mo–Y from 3.74 to 3.23 Å.", "A learned potential (PET-OMat) gave DFT its first guesses, and found no other low minimum by pushing the atoms around this pair, leaving aside any in which it goes back. Also relaxed: Mo–Y (3.28 Å), 0.18 eV higher; Mo–Y (3.20 Å) from its first guess, 0.18 eV higher; Mo–Y (3.21 Å), 0.34 eV higher; Mo–Y (3.20 Å) from a pushed guess, 0.40 eV higher. That comparison is only on the relaxation's coarser k-points."]}, "run_times": {"this_property": ["The learned potential PET-OMat, relaxations of a supercell with an antisite pair (96 atoms, 4 defect positions): 91 s on 16 vCPUs (AMD EPYC).", "r²SCAN relaxation in a fixed cell, 6 runs (96 atoms, 3×3×3 k-mesh): from 1.9 min (7 steps) to 3.0 min (8 steps) on 16 vCPUs (AMD EPYC), summing to 15 min.", "r²SCAN single point, 12 runs: from 15 s (16 atoms, 750 k-points) to 5.2 min (96 atoms, 5×5×5 k-mesh) on 16 vCPUs (AMD EPYC), summing to 36 min.", "r²SCAN single point (16 atoms, 162 k-points): 16 s on 4 vCPUs (AMD EPYC).", "Together these used 14 vCPU-hours.", "Its runs, timed or not, include those on the perfect crystal."]}}